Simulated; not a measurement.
{"formula": "CaNiSn", "space_group": "C2/m", "property": "band gap", "method": {"name": "HSE06, without phonons or spin–orbit coupling", "program": "dft", "known_error": "In our tests HSE06 closed several narrow gaps, of up to 0.3 eV, and an optical one of 0.75 eV. A zero can also be false where the real crystal has a lower symmetry."}, "caution": "The crystal's structure or ground state is in some doubt; see the notes after the results.", "structure": {"cell": {"a": 11.779, "b": 4.357, "c": 5.293, "beta": 101.58}, "sites": [["Ca", "4i", 0.1193, 0, 0.3195], ["Ni", "4i", 0.2055, 0, 0.8786], ["Sn", "4i", 0.4, 0, 0.1907]], "relaxed_in": "r²SCAN", "starting_structure": "a calculated one from the Alexandria database"}, "values": {"band_gap_eV": 0.0, "band_gap_with_spin_orbit_eV": null}, "ground_state": {"method": "r²SCAN", "program": "dft", "energy_above_hull_meV_per_atom": 14, "band_gap_eV": 0.0, "band_gap_with_spin_orbit_eV": 0.0, "magnetic_order": "none"}, "notes_on_the_results": {"notes": ["HSE06 with spin–orbit coupling wasn't run, since so plain a metal would have no gap with it either.", "The remaining notes are on the crystal's structure and ground state.", "Another structure of this formula, one built by analogy with a form of CaPdSn, in space group Pnma, lies 10 meV per atom below the crystal."]}, "run_times": {"this_property": ["HSE06 single point with band energies (6 atoms, 135 k-points, bands at 11 k-points): 22 s on 16 vCPUs (Intel Xeon)."]}}